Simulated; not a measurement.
{"property": "how strain changes a point defect's energies", "host": "fcc Ag", "formula": "Ag", "defect": "Cr on a site of Ag", "symbol": "Cr_Ag", "method": "Plane-wave PAW DFT, in a supercell of 108 sites with 6×6×6 k-points, Methfessel–Paxton smearing of 0.2 eV and the defect's own symmetry, at 0 K and without vibrations, dispersion or spin–orbit coupling. It started on that site and was rattled and relaxed, and no other site was searched. PBEsol relaxed the atoms to 0.005 eV/Å without strain, and to 0.01 at each strain of the series. r²SCAN and RPBE each moved the atoms again, without strain. Each method has its own lattice and elastic constants, and its cutoff's middle is 390 eV in PBEsol, 570 eV in r²SCAN and 390 eV in RPBE. Each relaxed cell was searched for lower electronic states of that symmetry. A strained one starts from the unstrained structure and magnetic order, so another form may come lower under strain. Dipoles come from the stress less the perfect supercell's, averaged over the defect's own symmetry.", "known_error": "On about 4×4×4 k-points the main method (PBEsol, or RPBE in Fe, Co and Ni) missed 63 measured volumes of solutes and vacancies in elemental metals by just over 25% of their mean size on average, with every clear sign right, which narrowly fails a mark that was set beforehand. It was worst in iron and for both vacancies that were checked, whose contractions came out about twice the measured ones. No compound was checked. The series' departures from straight lines depend on the k-mesh, and are unsure.", "definitions": "Strain and stress are positive in tension. The conventional cell's a lies along x and its b in the plane of x and y, and tensors are listed as xx, yy, zz, yz, xz and xy. The elastic dipole is minus the formation energy's slope in the strain, with the atoms' chemical potentials fixed. The relaxation volume is that energy's slope in the pressure, where 1 Å³ is 6.24 meV/GPa. It's the crystal's change of volume at a fixed number of sites. An atom's listed neighbours are only its nearest, and may leave out bonds that are over about a tenth longer. Under biaxial strain the crystal is a film on the named plane with a free face, and under uniaxial stress a bar along the named direction with free sides, both by linear elasticity.", "notes": ["In this host even 6×6×6 k-points leave a solute's relaxation volume somewhat uncertain. "], "host_crystal": {"space_group": "Fm-3m", "a_b_c_Å": {"PBEsol": [4.054, 4.054, 4.054], "r²SCAN": [4.105, 4.105, 4.105], "RPBE": [4.211, 4.211, 4.211]}, "volume_per_atom_Å3": {"PBEsol": 16.65, "r²SCAN": 17.29, "RPBE": 18.67}, "bulk_modulus_GPa": {"PBEsol": 119, "r²SCAN": 103, "RPBE": 74}, "elastic_constants_in_PBEsol_GPa": {"C11": 144, "C12": 106, "C44": 53}}, "structure_in_PBEsol": {"point_group_within_0.04_Å": "m-3m", "in_words": "One Cr has 12 Ag at 2.85 Å, and lies on a site of Ag, which in the perfect crystal has 12 neighbours at a mean 2.87 Å. The largest moments, in μB, are 3.74 on Cr.", "nearest_atoms_Å": ["Cr 0.00 0.00 0.00", "Ag 0.00 -2.02 2.02", "Ag -2.02 2.02 0.00", "Ag -2.02 0.00 2.02", "Ag 0.00 2.02 2.02", "Ag 2.02 -2.02 0.00", "Ag -2.02 0.00 -2.02", "Ag 0.00 2.02 -2.02", "Ag 2.02 2.02 0.00", "Ag 2.02 0.00 -2.02", "Ag -2.02 -2.02 0.00", "Ag 2.02 0.00 2.02", "Ag 0.00 -2.02 -2.02"]}, "change_in_the_cell's_moment_μB": {"PBEsol": 4.2, "r²SCAN": 4.4, "RPBE": 4.3}, "guest's_moment_μB": {"PBEsol": 3.7, "r²SCAN": 4.0, "RPBE": 4.0}, "Bader_charges_and_volumes_in_PBEsol": "Cr +0.74 e and 12.9 Å³", "elastic_dipole_eV": {"PBEsol": [-0.8, -0.8, -0.8, 0.0, 0.0, 0.0], "r²SCAN": [-0.4, -0.4, -0.4, 0.0, 0.0, 0.0], "RPBE": [-0.7, -0.7, -0.7, 0.0, 0.0, 0.0]}, "relaxation_volume_Å3": {"PBEsol": -1.0, "r²SCAN": -0.6, "RPBE": -1.6}, "slopes_of_the_formation_energy": {"meV_per_%_of_biaxial_strain": {"(1 1 1)": {"PBEsol": 8, "r²SCAN": 5, "RPBE": 8}}, "meV_per_%_of_strain_under_uniaxial_stress": {"[1 0 0]": {"PBEsol": 1, "r²SCAN": 1, "RPBE": 1}}}, "agreement_of_the_methods": "Each of the defect's volumes and slopes has 3 methods. Of the 2 that aren't close to zero, they agree on every sign, and their range is a median 53% of the largest size.", "series_in_PBEsol": {"hydrostatic_pressure": {"volume_change_%": [-1.5, 0.0, 1.5], "pressure_GPa": [1.87, 0.0, -1.7], "defect": {"change_in_formation_energy_meV": [-12, 0, 11], "mean_distance_from_Cr_to_its_12_nearest_Ag_Å": [2.839, 2.853, 2.867]}}, "biaxial_strain_on_(1 1 1)": {"strain_%": [-2.0, -1.0, 0.0, 1.0, 2.0], "stress_GPa": [-4.72, -2.18, 0.0, 1.84, 3.35], "volume_change_per_unit_strain": 1.12, "defect": {"change_in_formation_energy_meV": [-9, -5, 0, 12, 27], "mean_distance_from_Cr_to_its_12_nearest_Ag_Å": [2.832, 2.842, 2.853, 2.864, 2.875]}}, "uniaxial_stress_along_[1 0 0]": {"strain_%": [-1.0, 0.0, 1.0], "stress_GPa": [-0.51, 0.0, 0.56], "volume_change_per_unit_strain": 0.15, "defect": {"change_in_formation_energy_meV": [0, 0, 2], "mean_distance_from_Cr_to_its_12_nearest_Ag_Å": [2.852, 2.853, 2.855]}}}, "run_times": ["PBEsol relaxation, in the DFT code (108 atoms): 89 s on 32 vCPUs (Intel Xeon).", "PBEsol relaxation and search for lower states of the perfect supercell, in the DFT code (108 atoms): 148 s on 16 vCPUs (AMD EPYC).", "PBEsol relaxation and search for lower states, in the DFT code (108 atoms): 217 s on 32 vCPUs (Intel Xeon).", "PBEsol relaxations and searches for lower states under strain of the perfect supercell, in the DFT code, 2 runs (108 atoms): 435 to 941 s each on 16 vCPUs (AMD EPYC).", "PBEsol relaxations and searches for lower states under strain, in the DFT code, 3 runs (108 atoms): 216 to 1,290 s each on 32 vCPUs (AMD EPYC, AMD EPYC 9755, Intel Xeon).", "PBEsol relaxations and searches for lower states under strain of the perfect supercell, in the DFT code, in which at least one calculation stopped for want of memory (108 atoms): 2,046 s on 16 vCPUs (AMD EPYC).", "PBEsol relaxations and searches for lower states under strain of the perfect supercell, in the DFT code (108 atoms): 1,536 s on 32 vCPUs (Intel Xeon).", "r²SCAN relaxation and search for lower states of the perfect supercell, in the DFT code (108 atoms): 172 s on 16 vCPUs (AMD EPYC).", "r²SCAN relaxation and search for lower states, in the DFT code (108 atoms): 312 s on 32 vCPUs (Intel Xeon).", "RPBE relaxation and search for lower states of the perfect supercell, in the DFT code (108 atoms): 187 s on 16 vCPUs (AMD EPYC).", "RPBE relaxation and search for lower states, in the DFT code (108 atoms): 220 s on 32 vCPUs (Intel Xeon)."]}